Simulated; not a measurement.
{"property": "adsorption energy", "adsorbate": "SiH3(NMe2)", "adsorbate_name": "(dimethylamino)silane", "adsorbate_formula": "C2H9NSi", "surface": "Ru(0001), with a full layer of H in fcc hollows", "series": ["Adsorption of the dimethylaminosilanes on Ru(0001), with a full layer of H in fcc hollows, changing the number of amino groups", "Adsorption of the monoaminosilanes on Ru(0001), with a full layer of H in fcc hollows, changing the amino group", "Adsorption of SiH3(NMe2) on Ru(0001), changing how the surface is ended"], "definition": "The energy of the slab with one adsorbate, less those of the relaxed clean slab and the free adsorbate, so that a negative one means binding. It has no zero-point, thermal or spin–orbit term.", "method": "Plane-wave PAW DFT, with a dipole correction and Gaussian smearing of 0.2 eV, extrapolated to none. r²SCAN+rVV10 relaxed the slabs at a cutoff of 570 eV with a shifted 2×2 mesh, and their energies are single points with a shifted 3×3 mesh. rev-vdW-DF2 and vdW-DF2 each relaxed the lowest structure and its references again, with no search of its own (so a looser form may be lower in it) and with the slab scaled to its own lattice, at 510 eV (570 for vdW-DF2). The free adsorbate is in a box, at Γ with 0.01 eV of smearing, relaxed from a conformer that the learned potential OrbMol chose. The DFT code's cutoffs are the middle of a smooth edge, and its single points have its search for lower electronic states. The slab's runs have no spin.", "slab": "The slab was cut from the bulk crystal, with 4 atomic layers. The lowest 2 are held at the bulk's places. Its cell has 64 Ru and 16 H, and one adsorbate on one side, which is 0.99 per nm².", "search": "The learned potential PET-MAD with D3 and another learned potential proposed poses from 240 starts and 48 further moves. DFT took a few steps in 10 trials, and went on to relax 5. The search was for the whole molecule, and didn't look for its reactions, whose products may lie much lower. Starts were put in contact, so a barrier may lie between the gas and a structure here.", "known_errors": "This sort of face wasn't checked against measurements. On others r²SCAN+rVV10 mostly bound small adsorbates too strongly, with mean errors of 23% for atoms, radicals and CO on bare metals, 31% for other molecules there and 41% on bare conducting compounds. Against the RPA on its own structures, on Cu, Ru, Mo and TiN, r²SCAN+rVV10 bound molecules more strongly by 0.42 eV on average (44%, in 38 cases), and atoms and radicals by 0.45 eV (12%, in 17). rev-vdW-DF2 did so by 21% and 13%. In 70 random cases, two searches that were at least as thorough as this one differed by over 0.05 eV in five (by up to 1.2 eV, or about 50%), and in a sixth only one of them found a minimum with the molecule whole. So a lower structure is missed in a few per cent or more. In 25 cases, 1.3 to 2 times the area moved the energy by 0.02 eV on average (1%), and 0.19 at most. On ten metallic faces two more held layers moved CO's and O's energies by 0.06 eV on average (2%), and by 0.13 at most.", "adsorption_energy_eV": {"r²SCAN+rVV10": -0.68, "rev-vdW-DF2": -0.42, "vdW-DF2": 0.68}, "agreement": "The functionals disagree on the sign, which is negative only in r²SCAN+rVV10 and rev-vdW-DF2. They span 1.36 eV, or 200% of r²SCAN+rVV10's value.", "in_r²SCAN+rVV10": {"geometry": {"about": "A bond here is a distance within 0.4 Å of the sum of two covalent radii, or 0.3 Å with H.", "binding": "Its Si is bonded to 3 Ru of the surface; 2 of its H are each bonded to 1 Ru of the surface. Within the slab 3 Ru–H bonds formed.", "bonds_to_the_surface": {"adsorbate Si (which had bonds to 3 H and 1 N) to surface Ru (which had 3 H among its neighbours)": {"ang": [2.37, 2.38, 2.86], "bond_index_ICOBI": [0.43, 0.42, 0.1]}, "adsorbate H (which had bonds to 1 Si) to surface Ru (which had 3 H among its neighbours)": {"ang": [1.66, 1.66], "bond_index_ICOBI": [0.38, 0.38]}}, "height_of_its_lowest_Si_over_the_outermost_Ru_ang": 2.13, "its_most_changed_bonds_free_and_adsorbed_ang": {"Si–H": [[1.483, 1.728], [1.483, 1.727], [1.496, 1.495]], "Si–N": [[1.717, 1.762]], "C–N": [[1.45, 1.464], [1.45, 1.464]]}, "largest_move_in_the_slab_but_for_H_ang": {"Ru": 0.28}, "shortest_distance_to_its_periodic_images_ang": 6.45}, "parts_of_the_energy_eV": {"straining_the_slab": 1.8, "straining_the_adsorbate": 1.76, "between_its_periodic_images_without_the_slab": 0.0, "joining_the_two_in_those_shapes": -4.24}, "rVV10's_term_within_the_whole_eV": -0.57, "bader_charges_e": {"net_on_the_adsorbate's_atoms": 0.3, "at_its_closest_bonds_before_and_after": {"adsorbate H (which had bonds to 1 Si)": [-0.7, -0.39], "adsorbate Si (which had bonds to 3 H and 1 N)": [2.9, 2.42], "surface Ru (which had 3 H among its neighbours)": [0.21, 0.07]}}, "dipole_of_the_free_adsorbate_debye": 1.03, "work_function_clean_and_covered_eV": [5.08, 4.08], "d_band_centre_of_the_clean_site_from_the_fermi_level_eV": {"Ru": -1.82}, "other_relaxed_structures": [{"binding": "No atom of it is within bonding distance of the surface, and it has no ordinary hydrogen bond.", "energy_from_the_same_zero_eV": -0.61}, {"binding": "It has become C2H10NSi (with H from the slab, with no bond to the surface). Within the slab 3 Ru–H bonds opened.", "energy_from_the_same_zero_eV": -0.46}], "structure": {"about": "In Å, from the slab's nearest atom, with z along the outward normal.", "cell_ang": [[10.788, 0.0, 0.0], [-5.394, 9.343, 0.0], [0.0, 0.0, 28.0]], "adsorbate": ["Si -1.40 -0.34 1.89", "H -3.08 -0.03 1.64", "H 0.28 -0.02 1.63", "H -1.40 0.56 3.08", "C -0.20 -2.50 3.12", "N -1.39 -2.02 2.44", "C -2.59 -2.51 3.12", "H -0.17 -3.60 3.10", "H -0.19 -2.18 4.17", "H 0.71 -2.14 2.63", "H -2.61 -3.60 3.10", "H -2.60 -2.18 4.17", "H -3.50 -2.14 2.64"], "nearest_atoms_of_the_slab": ["Ru 0.00 0.00 0.00", "Ru -2.79 0.00 0.00", "H 1.45 -0.86 0.74", "H -4.25 -0.86 0.74", "H -0.02 1.68 0.74", "H -2.78 1.68 0.74", "H -2.84 -3.18 0.71", "H 0.04 -3.19 0.71", "Ru -1.40 -2.36 -0.14", "H 2.67 -3.12 0.75", "H -5.46 -3.13 0.76", "H 2.66 1.56 0.75", "H -5.45 1.56 0.75", "Ru -4.13 -2.36 -0.29", "Ru 1.33 -2.36 -0.29", "H -1.40 -0.71 -1.15", "Ru -5.47 0.00 -0.30", "Ru 2.68 0.01 -0.30", "H -1.39 -5.43 0.76", "Ru 1.32 2.37 -0.29", "Ru -4.11 2.37 -0.29", "H -4.10 -5.45 0.78", "H 1.30 -5.45 0.77", "Ru -1.40 2.39 -0.27", "Ru -2.76 -4.69 -0.28", "Ru -0.04 -4.69 -0.29", "H 4.00 -0.78 0.76"]}}, "as_the_other_functionals_relaxed_it": {"rev-vdW-DF2": {"lattice_longer_by_percent": 0.5, "bond_from_its_Si_to_Ru_ang": 2.4}, "vdW-DF2": {"lattice_longer_by_percent": 3.6, "binding": "Its Si is bonded to 2 Ru of the surface; 2 of its H are each bonded to 1 Ru of the surface. Within the slab 1 Ru–H bond formed.", "bond_from_its_Si_to_Ru_ang": 2.5}}, "orbital_levels_from_the_vacuum_eV": {"about": "An empty level within 1.2 eV of the vacuum is left out.", "r²SCAN+rVV10": {"free_adsorbate": {"highest_filled": -5.36}}}, "runs_below": "They are those on the slab with its adsorbate, and any that ran out of memory. The references' had like inputs, and are left out with their warnings. The first steps were stopped after six on purpose, which the DFT code can call a failure.", "run_times": ["relaxations with a learned potential, and not DFT (93 atoms): 40 s on one shared H100.", "search for poses with the learned potential PET-MAD-S 1.6.0 and D3 (93 atoms): 671 s on 16 vCPUs (Intel Xeon).", "r²SCAN+rVV10 first steps from several poses in the DFT code, 3 runs (93 atoms): 529 to 1,238 s each on 8 vCPUs (AMD EPYC).", "r²SCAN+rVV10 relaxation, 4 runs (93 atoms): 92 to 750 s each on 8 vCPUs (AMD EPYC, Intel Xeon).", "run in the DFT code that needed more memory: 575 s on 8 vCPUs (AMD EPYC).", "r²SCAN+rVV10 single point (93 atoms): 383 s on 16 vCPUs (AMD EPYC).", "r²SCAN+rVV10 single point, 3 runs (93 atoms): 348 to 357 s each on 8 vCPUs (AMD EPYC).", "rev-vdW-DF2 relaxation (93 atoms): 893 s on 8 vCPUs (Intel Xeon).", "rev-vdW-DF2 single point (93 atoms): 107 s on 8 vCPUs (AMD EPYC).", "vdW-DF2 relaxation (93 atoms): 1,088 s on 8 vCPUs (Intel Xeon).", "vdW-DF2 single point (93 atoms): 92 s on 8 vCPUs (AMD EPYC)."]}